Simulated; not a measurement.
{"formula": "RbTl2NbBr8", "space_group": "P2/m", "property": "electric field gradients and quadrupole couplings", "method": {"name": "r²SCAN+rVV10", "program": "dft", "known_error": "In our tests on 74 crystals, 83 quadrupole couplings of various elements lay typically 10% from the measured ones, and within 25% four times in five, though small ones can be far off."}, "notes": ["The gradients are for atoms at rest. Vzz is the tensor's principal value of largest size. A coupling is the size of eQVzz/h, for the isotope's tabulated quadrupole moment Q (Stone, IAEA, INDC(NDS)-0833, 2021). A site's number counts its element's sites in the structure's order.", "Spin–orbit coupling is left out, which can move the gradients at and beside Tl. In our tests it moved some heavy elements' by next to nothing, and Bi's in Bi₂Se₃ by over half.", "We haven't compared a gradient at Tl with measurement, so the known error doesn't cover it."], "caution": "Some of these results are doubtful; see the notes after them.", "values": {"sites": {"Rb": {"Vzz_1e21_V_per_m2": -3.21, "asymmetry": 0.31, "isotope": "87Rb", "quadrupole_coupling_size_MHz": 10.4, "highest_NQR_line_MHz": 5.27}, "Tl": {"Vzz_1e21_V_per_m2": 14.1, "asymmetry": 0.81}, "Nb": {"Vzz_1e21_V_per_m2": -4.9, "asymmetry": 0.06, "isotope": "93Nb", "quadrupole_coupling_size_MHz": 37.9, "highest_NQR_line_MHz": 6.32}, "Br1": {"Vzz_1e21_V_per_m2": -7.13, "asymmetry": 0.52, "Vzz_axis": "at 79° to its shortest bond (to Tl)", "isotope": "79Br", "quadrupole_coupling_size_MHz": 53.2, "highest_NQR_line_MHz": 27.8}, "Br2": {"Vzz_1e21_V_per_m2": 12.5, "asymmetry": 0.3, "Vzz_axis": "towards a neighbouring Nb", "isotope": "79Br", "quadrupole_coupling_size_MHz": 93.2, "highest_NQR_line_MHz": 47.3}, "Br3": {"Vzz_1e21_V_per_m2": 16.7, "asymmetry": 0.21, "Vzz_axis": "towards a neighbouring Nb", "isotope": "79Br", "quadrupole_coupling_size_MHz": 125, "highest_NQR_line_MHz": 62.7}}}, "structure": {"cell": {"a": 6.199, "b": 9.725, "c": 7.587, "beta": 114.48}, "sites": [["Rb", "1a", 0, 0, 0], ["Tl", "2k", 0, 0.2317, 0.5], ["Nb", "1b", 0, 0.5, 0], ["Br", "2m", 0.3283, 0, 0.7207], ["Br", "2n", 0.2275, 0.5, 0.7937], ["Br", "4o", 0.271, 0.3143, 0.2174]], "relaxed_in": "r²SCAN+rVV10", "starting_structure": "a calculated one from the Alexandria database"}, "ground_state": {"method": "r²SCAN+rVV10", "program": "dft", "energy_above_hull_meV_per_atom": 68, "magnetic_order": "none"}, "notes_on_the_results": {"notes": ["By Löwdin's projections, Br1's p orbital along the axis of Vzz holds 1.90 electrons, and the two across it 1.79 each on average; Br2's p orbital along the axis of Vzz holds 1.67 electrons, and the two across it 1.77 each on average; Br3's p orbital along the axis of Vzz holds 1.67 electrons, and the two across it 1.81 each on average. These counts move charge from anions to cations, so they compare only between sites with like neighbours, and to about 0.03 electron. In our tests an imbalance of under 0.2 electron followed the gradient poorly.", "Where the asymmetry is near 1, Vzz's sign and axis say little.", "The remaining notes are on the crystal's structure and ground state.", "The crystal's strongest bonds, judged by their lengths, formed layers before its relaxation, and now form a three-dimensional network.", "At its size, the gap in r²SCAN+rVV10 is typically 20 to 40% too narrow, by our tests, and can be under half the real one."]}, "run_times": {"this_property": ["r²SCAN+rVV10 single point with electric field gradients (12 atoms, 100 k-points): 8 s on 16 vCPUs (Intel Xeon).", "r²SCAN+rVV10 single point (12 atoms, 100 k-points): 14 s on 16 vCPUs (Intel Xeon).", "Together these used 5.9 vCPU-minutes."]}}